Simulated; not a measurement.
{"formula": "CsLaP4O12", "space_group": "P2_1", "property": "orbital make-up of the electronic states", "method": {"name": "r²SCAN, with Löwdin's projections of the states", "program": "our DFT code", "known_error": "In our tests on 61 crystals, our DFT code and VASP agreed within 0.05 eV on a centre and 1 point on a share nine times in ten, but another choice of orbitals often changes a share by 10 to 60% of itself, and typically moves a centre by 0.1 eV, or by 0.3 for an early metal's d and 0.7 for a metal's p."}, "notes": ["Our DFT code projects the states on free atoms' orbitals, made orthogonal by Löwdin's method, and our own script averages over energy, so counts and shares are approximate.", "A shell's centre is the mean energy of the middle 80% of its filled states, over all its element's atoms, and its marks are the means around their 10% and 90% points. Its count includes its share of the bonds, so a formally empty shell has one too.", "What a shell has below the lowest energy that is counted, as in the 2s bands of N, O and F, is left out, so its count can be short.", "Energies are from the valence-band top, and states are counted down to −12 eV, or −17 for Cs 5p. A shell may have gaps between its marks, so its centre is a mean and needn't be a level. Weight in a distant band can pull a mark far out, and the centre too.", "The shares of the highest filled and the lowest empty state are means over any states that are degenerate with them. Those within 0.3 eV can differ, since a flatter band nearby can outweigh that state.", "The rest of the states lies in shells that aren't named, such as most elements' outer s, or in no orbital, as between the atoms. Most metals' empty p shells aren't projected on, so their neighbours' counts and shares take in part of that weight.", "The empty d shell of Cs isn't projected on, so the other atoms' shares take in part of that weight.", "The d shell of La is wide enough to take in part of the neighbours' states, so its weight in the filled states can be too high.", "The f shell of La is empty in the free atom, so its count is mixed in from other states, and its weight in the filled states depends much on the projection.", "r²SCAN puts the empty f levels of La too low, so their share of the lowest empty states can be too high.", "These states are calculated without spin–orbit coupling, which would split Cs 5p.", "The remaining notes are on the crystal's structure and ground state.", "The gap in r²SCAN is typically 20 to 30% too narrow, by our tests."], "values": {"filled_shells": {"Cs 5p": {"electrons_per_atom": 6.0, "centre_eV": -5.61, "lower_mark_eV": -5.9, "upper_mark_eV": -4.8}, "La 5d": {"electrons_per_atom": 1.0, "centre_eV": -3.39, "lower_mark_eV": -5.5, "upper_mark_eV": -0.8}, "La 4f": {"electrons_per_atom": 0.2, "centre_eV": -2.1, "lower_mark_eV": -5.1, "upper_mark_eV": -0.4}, "P 3p": {"electrons_per_atom": 1.1, "centre_eV": -5.41, "lower_mark_eV": -9.9, "upper_mark_eV": -1.7}, "O 2p": {"electrons_per_atom": 5.0, "centre_eV": -2.6, "lower_mark_eV": -6.8, "upper_mark_eV": -0.5}}, "shares_within_0.3_eV_of_the_valence_band_top_percent": {"O 2p": 97, "P 3p": 1, "La 5d": 1, "the rest": 2}, "shares_within_0.3_eV_of_the_conduction_band_bottom_percent": {"La 4f": 96, "La 5d": 1, "O 2p": 1, "P 3p": 1, "the rest": 1}, "shares_of_the_highest_filled_state_percent": {"O 2p": 97, "La 5d": 1, "the rest": 1}, "shares_of_the_lowest_empty_state_percent": {"La 4f": 98, "La 5d": 1, "the rest": 1}}, "structure": {"cell": {"a": 7.262, "b": 9.34, "c": 8.883, "beta": 99.41}, "sites": [["Cs", "2a", 0.173, 0.0025, 0.1777], ["La", "2a", 0.2968, 0.837, 0.6973], ["P", "2a", 0.1479, 0.4621, 0.5441], ["P", "2a", 0.1956, 0.41, 0.2278], ["P", "2a", 0.4158, 0.6111, 0.072], ["P", "2a", 0.4392, 0.2299, 0.6267], ["O", "2a", 0.0038, 0.8674, 0.8161], ["O", "2a", 0.0355, 0.8883, 0.4897], ["O", "2a", 0.1591, 0.5979, 0.6316], ["O", "2a", 0.2281, 0.4917, 0.3893], ["O", "2a", 0.2291, 0.5382, 0.1157], ["O", "2a", 0.2926, 0.3546, 0.6406], ["O", "2a", 0.3445, 0.2999, 0.2312], ["O", "2a", 0.3458, 0.0893, 0.5931], ["O", "2a", 0.3557, 0.6826, 0.924], ["O", "2a", 0.424, 0.783, 0.4676], ["O", "2a", 0.427, 0.0068, 0.9102], ["O", "2a", 0.4559, 0.7346, 0.1984]], "relaxed_in": "r²SCAN", "starting_structure": "a measured one from the Crystallography Open Database"}, "ground_state": {"method": "r²SCAN", "program": "our DFT code", "energy_above_hull_meV_per_atom": 0, "magnetic_order": "none"}, "notes_on_the_results": {"notes": ["The highest energy at which Cs 5p holds most of the states is −5.54 eV, with no empty range between that and the next filled states."]}, "run_times": {"this_property": ["Our DFT code, r²SCAN single point with density of states (36 atoms, 36 k-points, 336-point k-mesh for the density of states): 3.4 min on 16 vCPUs (AMD EPYC)."]}}